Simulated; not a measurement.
{"formula": "Si", "space_group": "P6_3/mmc", "property": "lattice thermal conductivity", "of": {"temperature_K": 300}, "method": {"name": "the phonons' Boltzmann equation with three-phonon, four-phonon and isotope scattering, and wave-like tunnelling between branches, on forces from r²SCAN", "program": "The DFT code, phono3py 4.13 and FourPhonon 1.3, with our own scripts for the force constants", "known_error": "In our test of r²SCAN near 300 K on 44 crystals that are bonded in three dimensions, it lay typically 13% above single crystals' measured values and 50% above polycrystals', and one in ten was off by a factor of 2."}, "notes": ["The conductivity is a mean over directions, for the perfect lattice as it is at 0 K, whether or not that survives to this temperature.", "The force constants were fitted to the forces in 84 randomly displaced supercells.", "The strongest bonds set the cubic forces' share, which says little of a loosely held atom.", "The carriers' medians are weighted by the heat that each mode carries, and that of the free path needn't be the product of the other two. These medians follow whichever modes still carry the heat, so more scattering can raise them.", "Branches are counted from the lowest at each wavevector.", "The phonons' mesh has 3,971 wavevectors, and a listed mode's share of the heat is that of all its equivalent wavevectors together. The modes nearest Γ also stand for the longer waves that the mesh misses, so their shares, and those of the lowest frequencies, depend on the mesh.", "The grains' walls are taken to scatter every phonon. The values by axis within one grain have the bulk crystal's tunnelling.", "Wavevectors q are in the reciprocal axes of the conventional cell."], "caution": "The crystal's structure or ground state is in some doubt; see the notes after the results.", "values": {"conductivity_W_per_m_K": 120, "conductivity_by_axis_W_per_m_K": {"a": 130, "b": 130, "c": 110}, "isotopically_pure_conductivity_W_per_m_K": 130, "conductivity_in_100_nm_grains_W_per_m_K": 39, "conductivity_by_axis_within_one_100_nm_grain_W_per_m_K": {"a": 41, "b": 41, "c": 36}, "frequency_below_which_heat_is_carried_in_100_nm_grains_cm-1": {"50%": 166, "90%": 338}, "percent_of_heat_by_the_lowest_three_branches_in_100_nm_grains": 54, "lattice_thermal_diffusivity_mm2_per_s": 77, "isochoric_heat_capacity_MJ_per_m3_K": 1.63, "heat_carriers": {"median_free_path_nm": 310, "median_speed_km_per_s": 4.8, "median_lifetime_ps": 66, "percent_of_heat_capacity_that_carries_half_the_heat": 1.8}, "frequency_below_which_heat_is_carried_cm-1": {"50%": 102, "90%": 217}, "percent_of_heat_by_frequency_cm-1": {"0 to 50": 21, "50 to 100": 28, "100 to 150": 20, "150 to 200": 18, "200 to 250": 6, "250 to 300": 2, "300 to 350": 1, "over 350": 4}, "percent_of_heat_by_branch": {"1": 26, "2": 25, "3": 24, "4": 10, "5": 11, "6": 2, "7 to 12": 4}, "modes_that_carry_the_most_heat": [{"branch": 3, "at": "q = (1/19, 0, 1/11)", "equivalent_wavevectors": 12, "frequency_cm-1": 62, "speed_km_per_s": 8.6, "lifetime_ps": 330, "percent_of_heat": 4.6}, {"branch": 3, "at": "q = (1/19, 0, 0)", "equivalent_wavevectors": 6, "frequency_cm-1": 48, "speed_km_per_s": 9.1, "lifetime_ps": 460, "percent_of_heat": 4.3}, {"branch": 1, "at": "q = (1/19, 0, 1/11)", "equivalent_wavevectors": 12, "frequency_cm-1": 36, "speed_km_per_s": 4.9, "lifetime_ps": 620, "percent_of_heat": 2.9}, {"branch": 1, "at": "q = (1/19, 0, 0)", "equivalent_wavevectors": 6, "frequency_cm-1": 24, "speed_km_per_s": 4.6, "lifetime_ps": 1100, "percent_of_heat": 2.7}, {"branch": 2, "at": "q = (1/19, 0, 0)", "equivalent_wavevectors": 6, "frequency_cm-1": 28, "speed_km_per_s": 5.2, "lifetime_ps": 820, "percent_of_heat": 2.5}, {"branch": 2, "at": "q = (1/19, 0, 1/11)", "equivalent_wavevectors": 12, "frequency_cm-1": 42, "speed_km_per_s": 5.7, "lifetime_ps": 340, "percent_of_heat": 2.2}, {"branch": 3, "at": "q = (1/19, 1/19, 1/11)", "equivalent_wavevectors": 12, "frequency_cm-1": 90, "speed_km_per_s": 8.4, "lifetime_ps": 160, "percent_of_heat": 1.7}, {"branch": 3, "at": "q = (0, 0, 1/11)", "equivalent_wavevectors": 2, "frequency_cm-1": 47, "speed_km_per_s": 9.7, "lifetime_ps": 390, "percent_of_heat": 1.4}], "heat_capacity_weighted_anharmonic_linewidth_percent_of_frequency": 0.3, "cubic_forces_at_classical_thermal_displacements_percent_of_harmonic": 14, "four_phonon_percent_of_heat_carrying_phonons_scattering": 7, "tunnelling_percent_of_conductivity": 0}, "measured": ["Measured on Si (diamond, Fd-3m): thermal conductivity 1.5 W/(cm K).", "Measured on Si (Fd-3m): thermal conductivity 145 W/(m K).", "Measured on Si (diamond cubic, Fd-3m): thermal conductivity 150 W/(m K) (300 K).", "Measured on Si (Fd-3m): thermal conductivity 146 W/(m K) (295 K, time-domain thermoreflectance).", "Measured on Si (diamond, Fd-3m): thermal conductivity 148 W/(m K).", "Measured on Si (Fd-3m): thermal conductivity 144 W/(m K) (295 K)."], "structure": {"cell": {"a": 3.833, "c": 6.341}, "sites": [["Si", "4f", "1/3", "2/3", 0.0631]], "relaxed_in": "r²SCAN", "starting_structure": "a calculated one from the Materials Project"}, "ground_state": {"method": "r²SCAN", "program": "dft", "energy_above_hull_meV_per_atom": 13, "magnetic_order": "none"}, "notes_on_the_results": {"notes": ["The conductivity would be 8% higher without four-phonon scattering, and 1% lower in the relaxation-time approximation.", "Our own correction for the longest sound waves, which phono3py's mesh samples poorly, gives 10% of the conductivity.", "By the fitted force constants, the lowest optical mode at Γ is 108 cm⁻¹, moving the atoms mostly perpendicular to c; and the lowest mode of the waves that double the cell, at A, is 93 cm⁻¹, moving the atoms mostly perpendicular to c.", "A separate calculation of its harmonic spectrum, by frozen waves, found no imaginary mode at its own wavevectors.", "The remaining notes are on the crystal's structure and ground state.", "Another structure of this formula, a measured one (COD 4104917) in space group Fd-3m, lies 13 meV per atom below the crystal.", "At its size, the gap in r²SCAN is typically 20 to 40% too narrow, by our tests, and can be under half the real one."]}, "run_times": {"this_property": ["Drawing of randomly displaced supercells: 1 s on 4 vCPUs (AMD EPYC).", "r²SCAN single point, 74 runs: from 5 s (20 atoms, 15 k-points) to 14 s (28 atoms, 18 k-points) on 4 vCPUs (AMD EPYC), summing to 11 min.", "r²SCAN single point, 14 runs: from 7 s (32 atoms, 24 k-points) to 11 s (32 atoms, 18 k-points) on 16 vCPUs (AMD EPYC), summing to 1.9 min.", "phono3py and FourPhonon, phonon Boltzmann transport with three-phonon scattering and randomly sampled four-phonon processes, after a fit of force constants to given forces (4 atoms, 3,971 three-phonon q-points): 4.2 min on 16 vCPUs (AMD EPYC).", "Together these used 2.3 vCPU-hours."]}}